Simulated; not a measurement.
{"formula": "LaAgW2O8", "space_group": "P-1", "property": "relaxed structure and formation energy", "method": {"name": "r²SCAN", "program": "our DFT code", "known_error": "On oxides and halides in our tests, it missed measured formation enthalpies by 0.07 eV per atom and volumes by 1% on average. Its competing phases and elements may have used any of our builds. Put on one zero, their energies agreed within 0.13 meV per atom in nine of ten, but about one magnetic run in fifty ended in another state."}, "notes": ["The values with spin–orbit coupling rest on a further run, with no atom moved. All the others leave it out. In our tests on six compounds, our DFT code and VASP differed by 0.01 eV per atom on average in the coupling's effect on the formation energy.", "The hull is built from a list of measured and predicted phases of these elements, in the same method. Most of those were relaxed by a learned potential and then loosely by DFT, which in a few left the potential's cell as it was.", "In our tests the cohesive energies of 22 transition metals missed by 0.4 eV per atom on average, and a compound carries its elements' errors in proportion.", "A label such as O1 counts that element's sites, in the structure's order.", "r²SCAN puts Cu's and Ag's filled d levels too high, so such a compound's gap is typically 0.8 to 1.5 eV too narrow, and can close."], "values": {"formation_energy_eV_per_atom": -2.43, "energy_above_hull_meV_per_atom": 33, "cohesive_energy_eV_per_atom": 6.22, "band_gap_eV": 2.08, "gap_is_direct": false, "least_direct_gap_eV": 2.39, "density_g_per_cm3": 7.44, "volume_Å3_per_atom": 13.81, "magnetic_order": "none", "formation_energy_with_spin_orbit_eV_per_atom": -2.42, "band_gap_with_spin_orbit_eV": 2.05, "least_direct_gap_with_spin_orbit_eV": 2.35, "dimensions_of_bonding": 3, "is_polar": false, "nearest_neighbours_Å": {"W–O": 1.77, "Ag–O": 2.22, "La–O": 2.39}, "neighbours": {"Ag": "8 O (4 at 2.22 to 2.47 and 4 at 2.97 to 3.03 Å)", "La": "8 O at 2.39 to 2.84 Å", "W": "6 O at 1.77 to 2.30 Å [WO₆ octahedron, uneven bonds, angles 70 to 109°]", "O1": "2 W at 1.95 and 2.11 Å (110° apart), 1 La at 2.39 Å and 1 Ag at 2.97 Å", "O2": "1 W at 1.77 Å, 1 Ag at 2.47 Å and 1 La at 2.57 Å", "O3": "1 W at 1.78 Å and 1 La at 2.43 Å", "O4": "2 W at 1.88 and 2.30 Å, 1 Ag at 2.22 Å and 1 La at 2.84 Å"}, "shortest_distances_of_other_pairs_Å": {"W–W": 3.32, "Ag–W": 3.58, "La–W": 3.74, "Ag–La": 3.83}, "lowest_mixture_of_other_formulas": [{"formula": "La2W2O9", "space_group": "P2_1/c", "share_of_atoms": 0.542, "formation_energy_eV_per_atom": -3.036, "structure_is_by_analogy": true}, {"formula": "Ag2W2O7", "space_group": "P-1", "share_of_atoms": 0.458, "formation_energy_eV_per_atom": -1.746, "structure_is_from": "the Materials Project"}], "energy_above_that_mixture_meV_per_atom": 14}, "structure": {"cell": {"a": 5.18, "b": 5.892, "c": 6.502, "alpha": 64.84, "beta": 68.47, "gamma": 87.22}, "sites": [["Ag", "1a", 0, 0, 0], ["La", "1e", 0.5, 0.5, 0], ["W", "2i", 0.2646, 0.8291, 0.4765], ["O", "2i", 0.1253, 0.1806, 0.3197], ["O", "2i", 0.2452, 0.7314, 0.2601], ["O", "2i", 0.2888, 0.5386, 0.7112], ["O", "2i", 0.38, -0.0207, 0.7091]], "relaxed_in": "r²SCAN", "before_relaxation": {"source": "a calculated one from the Alexandria database", "space_group": "P-1", "cell": {"a": 5.251, "b": 6.108, "c": 6.48, "alpha": 68.3, "beta": 67.65, "gamma": 88.56}, "sites": [["Ag", "1a", 0, 0, 0], ["La", "1e", 0.5, 0.5, 0], ["W", "2i", 0.2599, 0.8352, 0.487], ["O", "2i", 0.1446, 0.172, 0.3221], ["O", "2i", 0.2628, 0.7264, 0.2602], ["O", "2i", 0.2724, 0.5623, 0.7251], ["O", "2i", 0.3601, 0.0086, 0.6929]]}}, "notes_on_the_results": {"notes": ["DFT reaches this structure both by itself and after a learned potential has taken the relaxation's first steps. No distortion of lower symmetry was looked for, except any that an order of spins or orbitals brings, so the crystal may be unstable against one.", "Through its 8 O, Ag shares edges with 4 La and 4 W, and corners with 4 W. Through its 8 O, La shares edges with 4 Ag and 4 W, and corners with 4 W. Through its 6 O, W shares edges with 2 Ag, 2 La and 2 W, and corners with 2 Ag and 2 La.", "The formation energy is relative to fcc Ag, double hcp La, bcc W and O₂ molecules.", "The crystal lies 33 meV per atom above another structure of this formula, one built by analogy with a form of GdAgW₂O₈, in space group C2/m. That structure has a formation energy of −2.463 eV per atom and 13.8 Å³ per atom, and is listed with 24 atoms in its primitive cell. On its own mesh of k-points, that structure's gap is 3.3 eV in r²SCAN.", "The La₂W₂O₉ in the mixture lies 4 meV per atom below a measured form, which is in space group P-1 (COD 1507758).", "No moments survive from a start with parallel spins.", "The band gap is indirect, from the zone-boundary point k = (0.5, 0, 0) to a point near k = (−0.16, 0.55, 0.35). The least direct gap lies at a point near k = (−0.22, 0.48, 0.31). Here k is in the reciprocal axes of the conventional cell."]}, "run_times": {"relaxation_and_ground_state": ["The learned potential PET-MAD, first guess at the structure, which DFT may not use (12 atoms): 20 s on 4 vCPUs (Intel Xeon).", "Our DFT code, r²SCAN single point, 3 runs (12 atoms): from 8 s (36 k-points) to 18 s (64 k-points, spin-polarised) on 4 vCPUs (AMD EPYC), summing to 44 s.", "Our DFT code, r²SCAN single point (12 atoms, 280 k-points): 11 s on 16 vCPUs (AMD EPYC).", "Our DFT code, r²SCAN relaxation, 2 runs (12 atoms): 10 s (36 k-points, 8 steps) and 11 s (64 k-points, 7 steps) on 16 vCPUs (AMD EPYC).", "Our DFT code, r²SCAN relaxation (12 atoms, 36 k-points, 2 steps): 11 s on 4 vCPUs (AMD EPYC).", "Our DFT code, r²SCAN single point with band energies (12 atoms, 64 k-points, bands at 203 k-points): 8 s on 16 vCPUs (AMD EPYC).", "Our DFT code, r²SCAN single point with band energies, 2 runs (12 atoms, 64 k-points): 13 s (bands at 15 k-points) and 14 s (bands at 45 k-points) on 4 vCPUs (AMD EPYC).", "Our DFT code, r²SCAN+SOC single point with band energies (12 atoms, 36 k-points, bands at 15 k-points): 12 s on 16 vCPUs (AMD EPYC).", "Together these used 21 vCPU-minutes."]}}